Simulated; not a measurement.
{"formula": "Ba2MgSbAs", "space_group": "Cmc2_1", "property": "lattice thermal conductivity", "of": {"temperature_K": 300}, "method": {"name": "the phonons' Boltzmann equation with three-phonon, four-phonon and isotope scattering, and wave-like tunnelling between branches, on forces from r²SCAN+rVV10", "program": "The DFT code, phono3py 4.13 and FourPhonon 1.3, with our own scripts for the force constants", "known_error": "In our test of r²SCAN near 300 K on 44 crystals that are bonded in three dimensions, it lay typically 13% above single crystals' measured values and 50% above polycrystals', and one in ten was off by a factor of 2."}, "notes": ["The crystal is taken as perfectly ordered, and any mixing of its elements on one kind of site, as in a solid solution, would usually lower the conductivity, and greatly if their masses differ widely.", "The conductivity is a mean over directions, for the perfect lattice as it is at 0 K, whether or not that survives to this temperature.", "The force constants were fitted to the forces in 142 randomly displaced supercells, with Born charges found by perturbation theory with r²SCAN.", "The strongest bonds set the cubic forces' share, which says little of a loosely held atom.", "The carriers' medians are weighted by the heat that each mode carries, and that of the free path needn't be the product of the other two. These medians follow whichever modes still carry the heat, so more scattering can raise them.", "Branches are counted from the lowest at each wavevector.", "The phonons' mesh has 810 wavevectors, and a listed mode's share of the heat is that of all its equivalent wavevectors together. The modes nearest Γ also stand for the longer waves that the mesh misses, so their shares, and those of the lowest frequencies, depend on the mesh.", "Tunnelling between branches is in the conductivity, and is left out of the shares of the heat and of the medians.", "An element's sites are numbered in the order in which the structure lists them.", "Wavevectors q are in the reciprocal axes of the conventional cell. After ≡ comes the shortest equivalent one.", "The values leave out spin–orbit coupling.", "The remaining notes are on the crystal's structure and ground state.", "Without spin–orbit coupling, a narrow gap in r²SCAN+rVV10 of a compound of Sb, Te, Hg or Tl can be too wide as well as too narrow.", "With spin–orbit coupling a gap in r²SCAN+rVV10 is usually too narrow, so it needn't be nearer the real one than the gap without."], "values": {"conductivity_W_per_m_K": 1.4, "conductivity_by_axis_W_per_m_K": {"a": 1.8, "b": 0.9, "c": 1.5}, "isotopically_pure_conductivity_W_per_m_K": 1.4, "conductivity_in_100_nm_grains_W_per_m_K": 0.97, "conductivity_by_axis_within_one_100_nm_grain_W_per_m_K": {"a": 1.2, "b": 0.61, "c": 1.1}, "frequency_below_which_heat_is_carried_in_100_nm_grains_cm-1": {"50%": 37, "90%": 85}, "percent_of_heat_by_the_lowest_three_branches_in_100_nm_grains": 71, "lattice_thermal_diffusivity_mm2_per_s": 1.2, "isochoric_heat_capacity_MJ_per_m3_K": 1.15, "heat_carriers": {"median_free_path_nm": 27, "median_speed_km_per_s": 1.7, "median_lifetime_ps": 14, "percent_of_heat_capacity_that_carries_half_the_heat": 0.85}, "frequency_below_which_heat_is_carried_cm-1": {"50%": 29, "90%": 76}, "percent_of_heat_by_frequency_cm-1": {"0 to 20": 28, "20 to 40": 40, "40 to 60": 16, "60 to 80": 7, "80 to 100": 4, "100 to 120": 2, "over 120": 3}, "percent_of_heat_by_branch": {"1": 27, "2": 25, "3": 27, "4": 2, "5": 3, "6": 2, "7 to 30": 14}, "modes_that_carry_the_most_heat": [{"branch": 3, "at": "q = (0, 0, 1/9)", "equivalent_wavevectors": 2, "frequency_cm-1": 13, "speed_km_per_s": 2.7, "lifetime_ps": 160, "percent_of_heat": 4.2}, {"branch": 3, "at": "q = (1/15, 0, 0)", "equivalent_wavevectors": 2, "frequency_cm-1": 18, "speed_km_per_s": 3.8, "lifetime_ps": 74, "percent_of_heat": 4.0}, {"branch": 1, "at": "q = (1/15, 0, 1/9)", "equivalent_wavevectors": 4, "frequency_cm-1": 12, "speed_km_per_s": 1.7, "lifetime_ps": 170, "percent_of_heat": 3.1}, {"branch": 3, "at": "q = (1/15, 0, 1/9)", "equivalent_wavevectors": 4, "frequency_cm-1": 24, "speed_km_per_s": 3.6, "lifetime_ps": 31, "percent_of_heat": 2.7}, {"branch": 3, "at": "q = (0, 1/3, 1/9)", "equivalent_wavevectors": 4, "frequency_cm-1": 26, "speed_km_per_s": 3.3, "lifetime_ps": 27, "percent_of_heat": 2.3}, {"branch": 2, "at": "q = (1/15, 1/3, 1/9)", "equivalent_wavevectors": 8, "frequency_cm-1": 18, "speed_km_per_s": 2.0, "lifetime_ps": 35, "percent_of_heat": 1.9}, {"branch": 3, "at": "q = (1/15, 1/3, 1/9)", "equivalent_wavevectors": 8, "frequency_cm-1": 32, "speed_km_per_s": 3.3, "lifetime_ps": 13, "percent_of_heat": 1.9}, {"branch": 3, "at": "q = (0, 1/3, 0)", "equivalent_wavevectors": 2, "frequency_cm-1": 21, "speed_km_per_s": 3.3, "lifetime_ps": 30, "percent_of_heat": 1.7}], "heat_capacity_weighted_anharmonic_linewidth_percent_of_frequency": 2.7, "cubic_forces_at_classical_thermal_displacements_percent_of_harmonic": 18, "four_phonon_percent_of_heat_carrying_phonons_scattering": 8, "tunnelling_percent_of_conductivity": 6}, "structure": {"cell": {"a": 4.781, "b": 18.314, "c": 7.948}, "sites": [["Ba", "4a", 0, 0.0312, 0], ["Ba", "4a", 0, 0.1958, 0.2936], ["Mg", "4a", 0, 0.4087, 0.1375], ["Sb", "4a", 0, 0.1695, 0.723], ["As", "4a", 0, 0.4449, 0.7957]], "relaxed_in": "r²SCAN+rVV10", "starting_structure": "a calculated one from the Open Quantum Materials Database"}, "ground_state": {"method": "r²SCAN+rVV10", "program": "dft", "energy_above_hull_meV_per_atom": 30, "magnetic_order": "none"}, "notes_on_the_results": {"notes": ["The conductivity would be 9% higher without four-phonon scattering, and 1% lower in the relaxation-time approximation.", "Our own correction for the longest sound waves, which phono3py's mesh samples poorly, gives 12% of the conductivity.", "The grains' walls are taken to scatter every phonon. The conductivity in grains includes 0.09 W/(m K) of tunnelling, which was calculated again with the walls' scattering added to the modes' widths. The values by axis within one grain include tunnelling.", "Tunnelling isn't calculated again for the mean values without four-phonon scattering and with one isotope of each element, but is held at 0.09 W/(m K).", "By the fitted force constants, the lowest optical mode at Γ is 53 cm⁻¹, moving the atoms mostly along a, with 83% of its kinetic energy on Ba (83% on Ba2) and 16% on Sb; and the lowest mode of the waves that double the cell, at q = (1, 0, 1/2) ≡ (0, 1, 1/2), is 24 cm⁻¹, with 61% of its kinetic energy on Ba (45% on Ba2 and 16% on Ba1) and 30% on Sb. Under 40 cm⁻¹ the fit can be off by tens of cm⁻¹, and can hide a weak instability. A mode can be low because its atoms are heavy, so these shares needn't show which atom is held most loosely.", "A separate calculation of its harmonic spectrum, by frozen waves, found no imaginary mode at its own wavevectors."]}, "run_times": {"this_property": ["Drawing of randomly displaced supercells: 1 s on 4 vCPUs (AMD EPYC).", "r²SCAN+rVV10 single point, 146 runs: from 8 s (40 atoms, 4 k-points) to 29 s (50 atoms, 2×2×2 k-mesh) on 16 vCPUs (AMD EPYC), summing to 34 min.", "r²SCAN DFPT permittivity and Born charges with their ground state (10 atoms, 60 k-points, 270-point k-mesh for the density and further k-points of its own for the field's response): 88 s on 16 vCPUs (AMD EPYC).", "phono3py and FourPhonon, phonon Boltzmann transport with three-phonon scattering and randomly sampled four-phonon processes, after a fit of force constants to given forces (10 atoms, 810 three-phonon q-points): 3.5 min on 16 vCPUs (AMD EPYC).", "Together these used 10 vCPU-hours."]}}